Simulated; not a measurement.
{"formula": "La2AcPuO8", "space_group": "P2/m", "property": "magnetic ground state among collinear orders", "method": {"name": "r²SCAN+U (U = 1 eV on Pu)", "program": "dft", "known_error": "Our tests don't give its error for the magnetic order of a compound of Np or Pu, and it can choose the wrong order, or give one to a crystal that really has none."}, "notes": ["The moments are spins alone, and a site's is that within a sphere whose radius is about 0.4 of its atom's shortest bond.", "A label such as O2 counts that element's sites, in the structure's order.", "The values with spin–orbit coupling rest on a further run, with no atom moved and the spins started along c. All the others leave it out. A small change in an actinide's spin doesn't show that the coupling matters little.", "The moments on plutonium are the spins alone, without the orbital moment, which opposes the spin and is usually as large or larger. The real moments on plutonium, and their order, may be quite different, or they may vanish."], "caution": "Some of these results are doubtful; see the notes after them.", "structure": {"cell": {"a": 4.206, "b": 7.736, "c": 5.653, "beta": 96.55}, "sites": [["La", "2i", 0, 0.2478, 0], ["Ac", "1g", 0.5, 0, 0.5], ["Pu", "1h", 0.5, 0.5, 0.5], ["O", "2m", 0.0111, 0, 0.7621], ["O", "2n", 0.0974, 0.5, 0.2969], ["O", "4o", 0.4436, 0.2929, 0.7296]], "relaxed_in": "r²SCAN+U (U = 1 eV on Pu)", "starting_structure": "a calculated one from the Alexandria database"}, "values": {"magnetic_order": "ferromagnetic", "kind_of_order_is_decided_in_this_method": false, "net_moment_μB_per_formula_unit": 1.0, "magnetisation_T": 0.064, "site_moments_μB": {"Pu": 1.26, "O2": -0.08, "O3": -0.08}, "with_spin_orbit": {"sizes_of_spin_moments_μB": {"Pu": 1.12}, "net_spin_moment_μB_per_formula_unit": 0.95}, "without_it_on_the_same_k_points": {"sizes_of_spin_moments_μB": {"Pu": 1.26}, "net_spin_moment_μB_per_formula_unit": 1.0}, "list_of_orders": [{"order": "spins opposed in none of the Pu–Pu pairs at 4.21 Å, all at 5.65 Å and none at 7.74 Å", "energy_meV_per_magnetic_atom": -0.3}, {"order": "spins opposed in none of the Pu–Pu pairs at 4.21 Å, all at 5.65 Å and all at 7.74 Å", "energy_meV_per_magnetic_atom": -0.2}, {"order": "parallel spins", "energy_meV_per_magnetic_atom": 0}, {"order": "spins opposed in none of the Pu–Pu pairs at 4.21 Å, none at 5.65 Å and all at 7.74 Å", "energy_meV_per_magnetic_atom": 0.1}, {"order": "spins opposed in all of the Pu–Pu pairs at 4.21 Å, all at 5.65 Å and none at 7.74 Å", "energy_meV_per_magnetic_atom": 2.1}]}, "ground_state": {"method": "r²SCAN+U", "program": "dft", "energy_above_hull_meV_per_atom": 72}, "notes_on_the_results": {"notes": ["By their coarse meshes of k-points, the list's energies can be several meV off.", "The magnetic order is undecided, since the lowest states are too close to rank with confidence. One of them has opposed spins and no net moment, and the values are for another.", "No state is clearly lower than this one, of those found from ten collinear starts. The list's distances and energies, per Pu, are from rougher runs with fewer k-points, on the structure relaxed from parallel spins. With the full k-points, and relaxed only where that promised a gain, the best other state lies 0.3 meV per Pu lower. That is so slight that parallel spins are shown by convention. The gap depends on the order: in r²SCAN+U and on the same k-points, another state, with opposed spins and no net moment, has a gap that is 0.09 eV wider. The list leaves out further states, from +1.2 up.", "The electrons with a U may settle in several states, and this is the lowest that a search found in this cell."]}}